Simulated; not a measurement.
{"formula": "Mn2GaGe", "space_group": "I4mm", "property": "magnetic ground state among collinear orders", "method": {"name": "r²SCAN", "program": "dft", "known_error": "On metals of V to Ni other than oxides and halides in our tests, it told rightly whether a magnet has a net moment or is an antiferromagnet in 82 of 96, made strong magnets' net moments 14% too large on average, and gave moments to 13 of 22 that have no magnetic order. Its competing phases and elements may have used one too. Put on one zero, their energies agreed within 0.13 meV per atom in nine of ten, but about one magnetic run in fifty ended in another state."}, "notes": ["The moments are spins alone, and a site's is that within a sphere whose radius is about 0.4 of its atom's shortest bond.", "A label such as Mn1 counts that element's sites, in the structure's order.", "The polarisation is averaged over about 0.1 eV.", "Moments that are too large can reverse the polarisation's sign, as they do in iron.", "In our tests r²SCAN made most magnetic metals' net moments too large, a few by over half. A weak moment can be several times too large, and even a large one may not be real.", "r²SCAN's large moments on Mn made several metals' volumes over 5% too large in our tests."], "caution": "Some of these results are doubtful; see the notes after them.", "values": {"magnetic_order": "ferrimagnetic", "kind_of_order_is_decided_in_this_method": true, "net_moment_μB_per_formula_unit": 0.04, "magnetisation_T": 0.007, "site_moments_μB": {"Mn1": -3.52, "Mn2": 3.52, "Ga": 0.06, "Ge": -0.05}, "spin_polarisation_at_fermi_level_percent": 29, "list_of_orders": [{"order": "the ground state's order (spins opposed in all of the Mn1–Mn2 pairs at 2.65 Å, none of the Mn1–Mn1 pairs at 2.89 Å and all of the Mn1–Mn2 pairs at 5.81 Å)", "energy_meV_per_magnetic_atom": 0}, {"order": "spins opposed in all of the Mn1–Mn2 pairs at 2.65 Å, none of the Mn1–Mn1 pairs at 2.89 Å and none of the Mn1–Mn2 pairs at 5.81 Å", "energy_meV_per_magnetic_atom": 12.7}, {"order": "spins opposed in none of the Mn1–Mn2 pairs at 2.65 Å, none of the Mn1–Mn1 pairs at 2.89 Å and all of the Mn1–Mn2 pairs at 5.81 Å", "energy_meV_per_magnetic_atom": 144}]}, "structure": {"cell": {"a": 2.894, "c": 14.995}, "sites": [["Mn", "2a", 0, 0, 0], ["Mn", "2a", 0, 0, 0.3879], ["Ga", "2a", 0, 0, 0.6105], ["Ge", "2a", 0, 0, 0.7773]], "relaxed_in": "r²SCAN", "starting_structure": "a calculated one from the Open Quantum Materials Database"}, "ground_state": {"method": "r²SCAN", "program": "dft", "energy_above_hull_meV_per_atom": 88}, "notes_on_the_results": {"notes": ["By their coarse meshes of k-points, the list's energies can be several meV off.", "Its opposed Mn moments are equal, as in an antiferromagnet, and it counts as ferrimagnetic only because no symmetry relates their sites. Spins are opposed in all of the Mn1–Mn2 pairs at 2.65 Å and in none of the Mn1–Mn1 pairs at 2.89 Å.", "This is the lowest state found from ten collinear starts. The list's distances and energies, per Mn, are from rougher runs with fewer k-points, on the structure relaxed from parallel spins. Some spins of a parallel start turned over by themselves, so there is no relaxed parallel state to compare with. The list leaves out further states, from +158 up."]}}